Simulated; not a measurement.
{"formula": "Nb2VCo3", "space_group": "P6_3/mmc", "property": "magnetic ground state among collinear orders", "method": {"name": "r²SCAN", "program": "dft", "known_error": "On metals of V to Ni other than oxides and halides in our tests, it told rightly whether a magnet has a net moment or is an antiferromagnet in 82 of 96, made strong magnets' net moments 14% too large on average, and gave moments to 13 of 22 that have no magnetic order. Its competing phases and elements may have used any of our builds. Put on one zero, their energies agreed within 0.13 meV per atom in nine of ten, but about one magnetic run in fifty ended in another state."}, "notes": ["The moments are spins alone, and a site's is that within a sphere whose radius is about 0.4 of its atom's shortest bond.", "Moments that are too large can reverse the polarisation's sign, as they do in iron.", "r²SCAN puts the magnetic metals Cr, Fe and Co too low in energy beside many of their compounds, so one that has been made can seem unstable, most of all where that element is among its competing phases.", "In our tests r²SCAN made most magnetic metals' net moments too large, a few by over half. A weak moment can be several times too large, and even a large one may not be real."], "caution": "Some of these results are doubtful; see the notes after them.", "values": {"magnetic_order": "ferrimagnetic", "kind_of_order_is_decided_in_this_method": true, "net_moment_μB_per_formula_unit": 1.21, "magnetisation_T": 0.18, "site_moments_μB": {"Nb": 0.12, "V": -0.23, "Co": [1.1, -0.96]}, "spin_polarisation_at_fermi_level_percent": -19, "list_of_orders": [{"order": "the ground state's order (spins opposed in 2/3 of the Co–Co pairs at 2.36 Å)", "energy_meV_per_magnetic_atom": -0.8}, {"order": "spins opposed in 2/3 of the Co–Co pairs at 2.36 Å and 2/3 of the Co–Nb pairs at 2.75 Å (0.5 μB on Co)", "energy_meV_per_magnetic_atom": -0.4}, {"order": "spins opposed in 2/3 of the Co–Co pairs at 2.36 Å and 1/3 of the Co–Nb pairs at 2.75 Å (0.3 to 0.6 μB on Co)", "energy_meV_per_magnetic_atom": -0.3}, {"order": "parallel spins (0.3 μB on Co)", "energy_meV_per_magnetic_atom": 0}]}, "structure": {"cell": {"a": 4.898, "c": 7.65}, "sites": [["Nb", "4f", "1/3", "2/3", 0.0634], ["V", "2a", 0, 0, 0], ["Co", "6h", 0.8283, 0.6566, 0.25]], "relaxed_in": "r²SCAN", "starting_structure": "a calculated one from the Open Quantum Materials Database"}, "ground_state": {"method": "r²SCAN", "program": "dft", "energy_above_hull_meV_per_atom": 15}, "notes_on_the_results": {"notes": ["By their coarse meshes of k-points, the list's energies can be several meV off.", "The polarisation is averaged over about 0.1 eV, and is negative since it favours the minority spin.", "Spins are opposed in 2/3 of the Co–Co pairs at 2.37 Å and in 2/3 at 2.52 Å.", "This is the lowest state found from 64 collinear starts. The list's distances and energies, per Co, are from rougher runs with fewer k-points, on the structure relaxed from parallel spins. With the two compared states relaxed and with the full k-points, this state lies 7.8 meV per Co below parallel spins. The list leaves out further states, from −0.2 up.", "In its magnetic order, a distortion strains the crystal by up to 1.6%, which is averaged out in the structure that is given."]}}